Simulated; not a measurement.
{"formula": "Mo12P7", "space_group": "P-6", "property": "electric field gradients and quadrupole couplings", "method": {"name": "r²SCAN", "program": "dft", "known_error": "In our tests on 74 crystals, 83 quadrupole couplings of various elements lay typically 10% from the measured ones, and within 25% four times in five, though small ones can be far off."}, "notes": ["The gradients are for atoms at rest. Vzz is the tensor's principal value of largest size. A coupling is the size of eQVzz/h, for the isotope's tabulated quadrupole moment Q (Stone, IAEA, INDC(NDS)-0833, 2021). A site's number counts its element's sites in the structure's order."], "caution": "Some of these results are doubtful; see the notes after them.", "structure": {"cell": {"a": 9.876, "c": 3.206}, "sites": [["Mo", "3j", 0.0251, 0.2593, 0], ["Mo", "3j", 0.1286, 0.615, 0], ["Mo", "3k", 0.2298, 0.2027, 0.5], ["Mo", "3k", 0.4967, 0.1473, 0.5], ["P", "1a", 0, 0, 0], ["P", "3j", 0.4551, 0.3049, 0], ["P", "3k", 0.1776, 0.4591, 0.5]], "relaxed_in": "r²SCAN", "starting_structure": "a guess, made by putting other elements into another crystal's structure, and relaxing or resizing it with learned potentials"}, "values": {"sites": {"Mo1": {"Vzz_1e21_V_per_m2": -4.21, "asymmetry": 0.54, "Vzz_axis": "at right angles to c (towards a neighbouring P)", "isotope": "95Mo", "quadrupole_coupling_size_MHz": 2.24, "highest_NQR_line_MHz": 0.639}, "Mo2": {"Vzz_1e21_V_per_m2": -1.13, "asymmetry": 0.21, "Vzz_axis": "at right angles to c (towards a neighbouring P)", "isotope": "95Mo", "quadrupole_coupling_size_MHz": 0.603, "highest_NQR_line_MHz": 0.179}, "Mo3": {"Vzz_1e21_V_per_m2": -8.03, "asymmetry": 0.83, "Vzz_axis": "at right angles to c", "isotope": "95Mo", "quadrupole_coupling_size_MHz": 4.27, "highest_NQR_line_MHz": 1.16}, "Mo4": {"Vzz_1e21_V_per_m2": -3.67, "asymmetry": 0.79, "Vzz_axis": "at right angles to c", "isotope": "95Mo", "quadrupole_coupling_size_MHz": 1.95, "highest_NQR_line_MHz": 0.535}, "P1": {"Vzz_1e21_V_per_m2": 2.51, "asymmetry": 0.0}, "P2": {"Vzz_1e21_V_per_m2": 1.67, "asymmetry": 0.41}, "P3": {"Vzz_1e21_V_per_m2": -2.3, "asymmetry": 0.59}}}, "ground_state": {"method": "r²SCAN", "program": "dft", "energy_above_hull_meV_per_atom": 83, "magnetic_order": "none"}, "notes_on_the_results": {"notes": ["By Löwdin's projections, Mo1's d orbitals hold 5.45 electrons, and dxy + dx²−y² − (dxz + dyz)/2 − dz² is −0.14, with z along the axis of Vzz; Mo3's d orbitals hold 5.34 electrons, and dxy + dx²−y² − (dxz + dyz)/2 − dz² is −0.12, with z along the axis of Vzz; Mo4's d orbitals hold 5.44 electrons, and dxy + dx²−y² − (dxz + dyz)/2 − dz² is −0.07, with z along the axis of Vzz. These counts move charge from anions to cations, so they compare only between sites with like neighbours, and to about 0.03 electron. A positive imbalance makes Vzz more positive, but uneven p orbitals, which aren't counted, often outweigh it.", "At P1, P2 and P3, a coarser mesh of k-points may change the gradient by up to a quarter, or by 0.04 × 10²¹ V/m² where it is small.", "Where the asymmetry is near 1, Vzz's sign and axis say little."]}, "run_times": {"this_property": ["r²SCAN single point with electric field gradients, 2 runs (19 atoms): 20 s (375 k-points) and 65 s (980 k-points) on 16 vCPUs (Intel Xeon).", "r²SCAN single point (19 atoms, 375 k-points): 26 s on 16 vCPUs (Intel Xeon).", "Together these used 30 vCPU-minutes."]}}